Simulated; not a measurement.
{"material": "amorphous Sb₃₂Si₇Te₆₁", "nominal_atomic_percent": {"Sb": 32.0, "Si": 7.0, "Te": 61.0}, "how_its_cells_were_made": "A learned potential (a NEP) cooled 6 melts of about 100 atoms (starting temperature 1200 K) at 0.7 to 2.1 K/ps, under 0.3 GPa, and another, PET-MAD, annealed them. VASP, in r²SCAN+rVV10 without spin, then relaxed each glass's atoms and volume at 0 K. The melts were cooled under a load, which was chosen to bring six trial glasses near their measured densities. So fast a quench leaves more disorder than a real glass has, and the composition may really crystallise or unmix.", "cell": "Number 6 of 6. One cell's values scatter about the glass's.", "atoms_in_the_cell": {"Sb": 32, "Si": 7, "Te": 61}, "structure": {"method": "A learned potential's quench, last relaxed in r²SCAN+rVV10 by our DFT code.", "cubic_cell_side_angstrom": 15.205, "positions_angstrom": {"Sb": [[10.67, 10.19, 1.25], [2.93, 1.01, 14.82], [11.7, 2.18, 4.24], [12.83, 8.42, 8.82], [14.26, 14.76, 13.79], [13.0, 2.61, 1.02], [10.65, 9.2, 5.79], [9.22, 7.3, 11.02], [10.62, 11.24, 12.26], [9.82, 7.07, 13.87], [2.32, 5.94, 10.23], [4.49, 7.42, 13.54], [14.48, 3.58, 7.67], [10.16, 3.22, 8.04], [0.64, 9.66, 5.64], [7.21, 9.18, 3.07], [14.95, 13.49, 4.21], [9.97, 14.33, 0.27], [9.84, 15.16, 11.24], [1.36, 13.04, 7.89], [12.84, 15.04, 7.68], [14.49, 10.86, 11.77], [15.02, 1.75, 11.99], [3.01, 3.84, 0.66], [4.88, 12.89, 1.04], [9.85, 13.19, 4.17], [4.29, 10.51, 10.06], [3.93, 4.47, 6.54], [2.8, 9.38, 2.03], [6.51, 8.54, 7.12], [5.29, 13.14, 11.21], [8.61, 5.64, 4.81]], "Si": [[2.81, 11.05, 13.37], [5.87, 1.34, 1.36], [7.06, 12.49, 9.39], [8.48, 3.91, 11.52], [5.59, 13.03, 7.62], [5.12, 1.03, 6.52], [13.5, 6.59, 0.52]], "Te": [[4.15, 10.98, 7.24], [12.75, 13.0, 11.06], [6.82, 5.64, 10.8], [6.02, 6.92, 4.5], [10.04, 0.93, 6.14], [4.62, 11.13, 3.31], [3.71, 4.71, 13.29], [0.22, 10.76, 3.12], [2.57, 1.49, 11.99], [12.17, 8.75, 11.81], [4.05, 15.2, 2.52], [0.29, 6.63, 2.08], [5.53, 3.72, 1.97], [8.38, 12.25, 1.86], [5.35, 10.95, 13.18], [14.21, 1.16, 5.58], [7.94, 10.59, 5.56], [11.8, 1.12, 13.92], [9.73, 7.61, 3.05], [8.74, 3.43, 13.99], [3.54, 7.52, 8.27], [11.62, 5.13, 1.28], [2.76, 7.99, 4.54], [0.05, 9.83, 9.28], [2.3, 13.76, 5.32], [7.87, 1.8, 10.28], [13.23, 9.05, 0.29], [15.06, 3.58, 14.37], [13.51, 7.99, 5.83], [12.2, 1.98, 9.56], [4.28, 14.95, 8.67], [7.55, 5.76, 14.9], [11.91, 12.18, 14.73], [6.34, 14.19, 5.52], [9.29, 3.12, 2.46], [12.08, 4.68, 6.43], [4.92, 7.5, 1.1], [11.84, 11.22, 4.06], [8.91, 6.89, 7.39], [2.21, 12.36, 0.26], [1.76, 12.5, 11.57], [1.87, 8.7, 13.45], [2.91, 3.48, 8.99], [3.03, 1.98, 5.46], [14.09, 12.25, 6.66], [11.05, 10.59, 8.27], [14.75, 5.79, 9.58], [9.21, 13.66, 8.88], [0.15, 0.14, 9.12], [8.39, 13.52, 13.03], [11.8, 14.74, 2.73], [5.72, 0.76, 14.14], [8.05, 0.67, 2.49], [6.51, 3.06, 6.89], [8.71, 9.63, 14.29], [0.48, 4.12, 3.3], [0.8, 5.19, 5.84], [14.0, 5.92, 13.32], [0.05, 0.47, 1.1], [10.73, 4.92, 10.72], [7.18, 9.96, 9.75]]}}, "density": {"method": "The volume that VASP's r²SCAN+rVV10 gave after the learned potential's quench.", "known_error": "It was about 4% under the measured density in 32 chalcogenide glasses and films.", "g_per_cm3": 5.61}, "thermal_conductivity": {"method": "Calculated by the harmonic theory of Allen and Feldman, in r²SCAN+rVV10 without spin, by our plane-wave PAW DFT code. That relaxed the cell's atoms again at its volume, to 0.003 eV/Å, and found its force constants by perturbation theory, at 300 eV and Γ. They were interpolated to 4×4×4 wavevectors, with the long-ranged forces of the Born charges. A mode's diffusivity sums its couplings to the others by the heat flux, and we gave that sum's delta function a Gaussian's standard deviation of 0.28 meV, which is four spacings of the lower half of the modes. The modes have Bose–Einstein statistics, and the structure is frozen at every temperature. Anharmonicity, the long free paths of sound waves, any electrons' heat and a film's interfaces are left out.", "known_error": "It usually reads low, and it failed its check on changes. For about 35 chalcogenide glasses and films at room temperature, it gave a median of about 0.75 of the measured value, and 0.6 to 1.15 for eight in ten. Most bulk selenides read about 0.7, as did Ge₂Sb₂Te₅, the best-measured film, while one laboratory's films and two Te-rich glasses mostly read high. It followed the changes among bulk Ge–Ga–Se glasses, but among like tellurides it did worse than assuming none. Other temperatures are unchecked, and many such glasses soften or crystallise below 600 K.", "at_300_k_w_per_m_k": 0.15, "along_x_y_and_z_at_300_k_w_per_m_k": [0.145, 0.16, 0.144], "by_temperature_w_per_m_k": {"100 K": 0.14, "150 K": 0.146, "200 K": 0.148, "250 K": 0.149, "300 K": 0.15, "400 K": 0.15, "500 K": 0.151, "600 K": 0.151}}, "dielectric_response": {"method": "Perturbation theory in r²SCAN+rVV10 by our DFT code, on one shifted k-point, with the ions' part from the harmonic modes at Γ. One soft mode can dominate that part in a cell.", "known_error": "These weren't checked against measurements, and defect levels in a quenched cell's gap can inflate them. In 99 chalcogenide cells the electronic constant was a median 6% above that of a method in VASP, and the static one 9%. In this cell, the program warned that the k-points may be too few for this response.", "electronic_dielectric_constant": 18.5, "static_dielectric_constant": 48.5, "mean_born_charges_e": {"Sb": 3.35, "Si": 2.03, "Te": -1.99}}, "notes_on_the_results": {"remarks": ["1 of the 6 melts showed Bragg peaks at first, and ended amorphous only when cooled again, faster."]}, "run_times": ["r²SCAN+rVV10 relaxation, perturbation theory with a field and Allen–Feldman sums in our DFT code (100 atoms): 3,425 s on 16 vCPUs (AMD EPYC)."]}